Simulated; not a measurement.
{"formula": "SrIn3", "space_group": "P6_3/mmc", "property": "core-level binding energy in X-ray photoemission", "of": {"line": "Sr 3d5/2"}, "method": {"name": "HSE06 without the valence electrons' spin–orbit coupling, with a core electron lifted to the Fermi level on one atom in a supercell of 48 atoms, and the valence electrons relaxed (ΔSCF)", "program": "dft", "known_error": "In our tests without moments, this calculation in HSE06 put 15 measured lines of elements past Ti too low by 0.4 to 2.8 eV, so only differences between one element's crystals should be set against measurements."}, "notes": ["The energies are the calculation's own, with no measured line to set their scale. In the supercell, the DFT code's search for a lower state of the electrons was off. Satellites, vibrations and surfaces are left out.", "The remaining notes are on the crystal's structure and ground state.", "A real form can lie above another if it is made at high pressure or temperature. DFT can also misrank two forms, as r²SCAN puts rutile above anatase, and hcp Co above bcc."], "structure": {"cell": {"a": 7.264, "c": 5.065}, "sites": [["Sr", "2c", "1/3", "2/3", 0.25], ["In", "6h", 0.8518, 0.7036, 0.25]], "relaxed_in": "r²SCAN", "starting_structure": "a calculated one from the Materials Project"}, "values": {"binding_energy_from_the_fermi_level_eV": 132.16, "counted_from": "the Fermi level"}, "ground_state": {"method": "r²SCAN", "program": "dft", "energy_above_hull_meV_per_atom": 57, "magnetic_order": "none"}, "notes_on_the_results": {"notes": ["The same calculation in plain r²SCAN gives 133.58 eV. Part of that difference is the core's own, and alike in all of the element's crystals.", "The energies include −0.06 eV, by which a finer search of the k-points moves their zero in the ground state's own functional.", "The remaining notes are on the crystal's structure and ground state.", "Another structure of this formula, one from Alexandria in space group Cmcm, lies 19 meV per atom below the crystal."]}, "run_times": {"this_property": ["HSE06 single point (8 atoms, 162 k-points): 31 s on 16 vCPUs (AMD EPYC).", "HSE06 ΔSCF core-level binding energy from a ground state and a spin-polarised core-hole run (48 atoms, 3×3×3 k-mesh): 38 min on 32 vCPUs (Intel Xeon).", "r²SCAN single point (8 atoms, 162 k-points): 8 s on 4 vCPUs (AMD EPYC).", "r²SCAN ΔSCF core-level binding energy from a ground state and a spin-polarised core-hole run (48 atoms, 3×3×3 k-mesh): 3.9 min on 16 vCPUs (AMD EPYC).", "Together these used 21 vCPU-hours."]}}